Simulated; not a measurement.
{"formula": "Nb4InC2Sb", "space_group": "P-6m2", "property": "orbital make-up of the electronic states", "method": {"name": "r²SCAN, with Löwdin's projections of the states", "program": "our DFT code", "known_error": "In our tests on 61 crystals, our DFT code and VASP agreed within 0.05 eV on a centre and 1 point on a share nine times in ten, but another choice of orbitals often changes a share by 10 to 60% of itself, and typically moves a centre by 0.1 eV, or by 0.3 for an early metal's d and 0.7 for a metal's p."}, "notes": ["Our DFT code projects the states on free atoms' orbitals, made orthogonal by Löwdin's method, and our own script averages over energy, so counts and shares are approximate.", "A shell's centre is the mean energy of the middle 80% of its filled states, over all its element's atoms, and its marks are the means around their 10% and 90% points. Its count includes its share of the bonds, so a formally empty shell has one too.", "Energies are from the Fermi level, and states are counted down to −17 eV. A shell may have gaps between its marks, so its centre is a mean and needn't be a level. Weight in a distant band can pull a mark far out, and the centre too.", "Densities of states are of both spins, and are converged to about 5%, except beside narrow peaks and in dips. Those at the Fermi level are averaged over about 0.1 eV, so beside a steep edge they take in its tail.", "The rest of the states lies in shells that aren't named, such as most elements' outer s, or in no orbital, as between the atoms. Most metals' empty p shells aren't projected on, so their neighbours' counts and shares take in part of that weight.", "These states are calculated without spin–orbit coupling, which would split In 5p and Sb 5p."], "structure": {"cell": {"a": 3.274, "c": 13.698}, "sites": [["Nb", "2g", 0, 0, 0.3403], ["Nb", "2h", "1/3", "2/3", 0.1733], ["In", "1a", 0, 0, 0], ["C", "2i", "2/3", "1/3", 0.2557], ["Sb", "1d", "1/3", "2/3", 0.5]], "relaxed_in": "r²SCAN", "starting_structure": "a calculated one from the Open Quantum Materials Database"}, "values": {"filled_shells": {"Nb 4d": {"electrons_per_atom": 4.2, "centre_eV": -3.25, "lower_mark_eV": null, "upper_mark_eV": -0.6}, "In 5s": {"electrons_per_atom": 1.1, "centre_eV": -5.89, "lower_mark_eV": -8.5, "upper_mark_eV": -3.0}, "In 5p": {"electrons_per_atom": 2.1, "centre_eV": -3.06, "lower_mark_eV": -7.1, "upper_mark_eV": -1.2}, "C 2p": {"electrons_per_atom": 3.2, "centre_eV": -4.68, "lower_mark_eV": -6.0, "upper_mark_eV": -3.3}, "Sb 5s": {"electrons_per_atom": 1.5, "centre_eV": -10.36, "lower_mark_eV": -12.5, "upper_mark_eV": -5.6}, "Sb 5p": {"electrons_per_atom": 3.4, "centre_eV": -4.14, "lower_mark_eV": null, "upper_mark_eV": -1.1}}, "states_at_the_fermi_level_per_eV_per_atom": 0.36, "mean_states_per_eV_per_atom_in_ranges_from_the_fermi_level": {"−1.5 to 0 eV": 0.43, "−0.3 to 0 eV": 0.32, "0 to 0.3 eV": 0.5, "0 to 1.5 eV": 0.58}, "shares_at_the_fermi_level_percent": {"Nb 4d": 80, "C 2p": 5, "Sb 5p": 5, "In 5p": 4, "Sb 5s": 1, "In 5s": 1, "the rest": 4}, "states_at_the_fermi_level_per_eV_per_atom_of_its_element": {"Nb 4d": 0.58, "In 5s": 0.027, "In 5p": 0.13, "C 2p": 0.074, "Sb 5s": 0.033, "Sb 5p": 0.14}}, "ground_state": {"method": "r²SCAN", "program": "our DFT code", "energy_above_hull_meV_per_atom": 48, "magnetic_order": "none"}, "notes_on_the_results": {"notes": ["Part of Nb 4d lies far down, among the s bands, which pull its lower mark down to −8.0 eV, so that isn't given as a value.", "Part of Sb 5p lies far down, among the s bands, which pull its lower mark down to −7.6 eV, so that isn't given as a value.", "Within 1.5 eV of the Fermi level the density of states, per eV and atom and averaged over about 0.1 eV, is highest (0.77) at the upper end of that range. Within 1.5 eV of the Fermi level it is lowest (0.30) at the lower end of that range."]}, "run_times": {"this_property": ["Our DFT code, r²SCAN single point with density of states (8 atoms, 432 k-points, 2,645-point k-mesh for the density of states): 39 s on 4 vCPUs (AMD EPYC)."]}}